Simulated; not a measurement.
{"formula": "NaLi2PaS4", "space_group": "P2/m", "property": "band gap", "method": {"name": "HSE06, without phonons or spin–orbit coupling, but for the values that name the coupling", "program": "dft", "known_error": "In our three tests on gaps that end in an empty f level, HSE06 without spin–orbit coupling lay 0 to 1.1 eV above the measured optical gap."}, "notes": ["HSE06's band edges were sought on its k-mesh, at points where the ground state's bands lie at or near their edges, and where its own levels pointed to a narrower gap. So a place that symmetry doesn't fix is usually taken from those bands, and is only rough.", "The change that spin–orbit coupling makes to the gap is from HSE06 made self-consistent with it.", "Coordinates of k are in the reciprocal axes of the conventional cell.", "The remaining notes are on the crystal's structure and ground state.", "Few compounds of Pa have been made, so a missing competing phase is likelier than usual."], "structure": {"cell": {"a": 6.413, "b": 4.006, "c": 6.692, "beta": 108}, "sites": [["Na", "1a", 0, 0, 0], ["Li", "1e", 0.5, 0.5, 0], ["Li", "1g", 0.5, 0, 0.5], ["Pa", "1f", 0, 0.5, 0.5], ["S", "2m", 0.2473, 0, 0.7303], ["S", "2n", 0.2497, 0.5, 0.2687]], "relaxed_in": "r²SCAN", "starting_structure": "a calculated one from the Alexandria database"}, "values": {"band_gap_eV": 2.64, "gap_type": "indirect", "valence_top_at": "near k = (0.34, 0.17, 0.38)", "conduction_bottom_at": "near k = (0.33, 0.33, −0.33)", "least_direct_gap_eV": 2.68, "least_direct_gap_at": "near k = (0.5, 0.44, −0.5)", "band_gap_with_spin_orbit_eV": 2.51, "least_direct_gap_with_spin_orbit_eV": 2.55}, "ground_state": {"method": "r²SCAN", "program": "dft", "energy_above_hull_meV_per_atom": 44, "band_gap_eV": 1.7, "band_gap_with_spin_orbit_eV": 1.52, "magnetic_order": "none"}, "run_times": {"this_property": ["HSE06 single point with band energies, 2 runs (8 atoms): 26 s (24 k-points, bands at 3 k-points) and 53 s (54 k-points, bands at 12 k-points) on 16 vCPUs (Intel Xeon).", "HSE06+SOC single point with band energies (8 atoms, 24 k-points, bands at 3 k-points): 1.7 min on 16 vCPUs (Intel Xeon).", "Together these used 48 vCPU-minutes."]}}